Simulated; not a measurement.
{"material": "amorphous SiO₂/largely crystalline HfO₂ with an oxide layer of 75% Cs and 25% Pb", "family": "dipole layers between amorphous silica and largely crystalline hafnia", "design": {"dopant": "Cs", "codopant": "Pb", "share": 25}, "added_cations_1e14_per_cm2": {"Cs": 5.44, "Pb": 1.81}, "method": "Learned potentials made this structure. NEP89 quenched the two films, and PET-MAD relaxed them, and then, with every mass set to 25 u, melted the middle of the stack at 5000 K, held it at 3200 K for 4.5 ps, cooled it to 1400 K in 9 ps and then to 100 K, and relaxed it. r²SCAN at 500 eV (PAW, Γ point, dipole correction) then relaxed it for up to 12 steps, towards 0.12 eV/Å. Atoms tagged 0 stayed where the potentials put them, and those tagged 2 moved as one body. The undoped stacks' and crystalline oxides' values were calculated beforehand in the DFT code, with the same PAW files. A threshold shift is the vacuum step of a blank, which is the same stack with a layer of HfO₂, less this stack's.", "check_against_measurements": "This method missed its check: for six elements, differences between mean shifts were 0.32 V off, where 0.25 was allowed and predicting no change gives 0.44. That supports a large change's direction, and not its size. The other quantities are unchecked. No measured shift was compared for Cs. No measured shift was compared for Pb.", "limits": "There is no silicon channel, gate metal or fixed charge, and the layer was put at the interface by hand. The potentials have no explicit long-range electrostatics. PET-MAD's energies favour large dipoles more than r²SCAN's do, so it probably exaggerates differences between layers. The slab's free faces can set its gap. The melt's height is fixed by an assumed volume for each oxide, which the added thickness mostly repeats.", "note": "This is one small glass. Its step scatters from glass to glass by 0.6 to 1.2 V, depending on the layer, so only the mean of many is a prediction. A state's shares are as the DFT code divides it among the atoms, and another division would give other shares.", "zero_of_the_shifts": "The blank only adds HfO₂ to HfO₂, which should shift nothing, yet its vacuum step lies 0.26 ± 0.05 V from that of the stack with no layer, for an unknown cause. So the zero of these shifts is unsure by about that much, and those from the blank were mostly more negative than the measured ones.", "threshold_shift_of_all_cells_V": {"mean": -2.036, "standard_error": 0.105, "cells": 127, "mean_from_the_stack_with_no_layer": -1.767}, "r2SCAN": {"vacuum_step_hafnia_less_silica_eV": -1.252, "slab_gap_eV": 3.011, "highest_filled_state_shares": {"O": 0.88, "Si": 0.03, "Hf": 0.0, "Cs": 0.01, "Pb": 0.08}, "lowest_empty_state_shares": {"O": 0.43, "Si": 0.04, "Hf": 0.13, "Cs": 0.09, "Pb": 0.31}, "threshold_shift_V": 0.15, "largest_force_left_eV_per_angstrom": 0.103, "dopants": {"Cs": {"effective_coordination_number": 4.65, "oxygen_bond_angstrom": 3.035, "share_of_its_oxygens_on_Si": 0.59, "share_of_its_oxygens_on_Hf": 0.45}, "Pb": {"effective_coordination_number": 3.45, "oxygen_bond_angstrom": 2.326, "share_of_its_oxygens_on_Si": 1.0, "share_of_its_oxygens_on_Hf": 0.0}}, "Si_O_Si_bridges": 42, "oxygens_on_one_Si": 12, "O_O_bonds": 0}, "structure_from_the_learned_potentials": {"cell_angstrom": [10.5, 10.5, 30.0], "elements": "O Si O Si O O Si Si O Si O Si O O O O Si O O O O Si Si O O O Si O O O O O Si O O O O Si O O O O Si O O Si Si Si O O O Si O O Si O O O O O O Si Si O O O O O Si Si Si Si O O O O O Hf O Hf O Hf O O O O Hf O O O Hf O O O Hf Hf O O O O O Hf O O O Hf O O O O O Hf Hf Hf Hf Hf Hf O O Hf O O O O Hf Hf O Hf O O Hf O Hf O O O O Hf Hf Hf O O O O Cs Pb O O Cs Cs O Cs Pb Cs O Cs O", "tags": "1100011110000011101010000110011010101000100101000000110010011111111111001212111211112212122112111112212212221221121221222122121222221111221212111111111111111", "positions_angstrom": [[9.372, 9.482, 17.716], [7.573, 3.704, 10.674], [5.775, 4.204, 5.389], [0.482, 7.724, 6.032], [7.397, 4.171, 7.399], [2.188, 0.627, 9.516], [5.725, 3.336, 13.385], [5.414, 10.102, 10.87], [6.263, 4.626, 14.317], [7.151, 4.893, 5.952], [1.87, 5.605, 8.268], [2.647, 4.184, 8.278], [4.549, 8.046, 6.29], [10.038, 4.964, 7.264], [7.109, 2.652, 9.507], [7.339, 5.146, 9.985], [6.543, 6.472, 9.583], [0.224, 9.252, 5.488], [7.687, 7.612, 9.455], [6.677, 8.81, 7.403], [6.618, 3.531, 11.974], [1.114, 0.074, 5.941], [10.056, 5.0, 5.633], [2.691, 8.866, 8.194], [0.391, 0.531, 7.309], [0.83, 3.999, 12.74], [1.2, 1.84, 9.879], [0.072, 7.45, 7.608], [1.223, 1.496, 5.16], [0.841, 1.872, 11.449], [9.127, 3.508, 11.122], [8.544, 4.627, 5.128], [2.528, 9.543, 9.633], [0.797, 4.043, 5.152], [4.142, 3.468, 13.355], [3.434, 2.932, 5.444], [6.642, 9.971, 9.754], [5.918, 7.465, 6.922], [4.088, 4.281, 7.543], [10.306, 6.548, 5.15], [4.646, 6.755, 13.391], [8.363, 1.619, 7.494], [0.286, 5.98, 8.289], [9.422, 2.202, 13.363], [2.669, 10.062, 5.994], [5.938, 6.187, 14.311], [9.507, 0.617, 8.116], [7.537, 9.067, 8.749], [5.611, 6.534, 8.214], [2.092, 7.518, 5.981], [8.942, 9.605, 8.221], [4.738, 3.371, 6.346], [6.337, 2.037, 14.137], [10.165, 1.502, 9.339], [7.131, 2.637, 7.884], [1.788, 3.089, 7.406], [10.488, 6.304, 9.85], [5.706, 2.26, 7.117], [6.842, 6.506, 5.984], [5.73, 9.03, 12.126], [3.997, 9.509, 10.335], [10.281, 2.891, 12.208], [5.708, 7.444, 12.287], [5.544, 6.748, 10.846], [2.155, 3.298, 9.672], [1.376, 8.725, 10.382], [5.483, 1.024, 11.518], [0.399, 0.921, 16.495], [0.267, 10.322, 17.576], [0.53, 7.414, 11.043], [1.808, 2.898, 5.768], [3.081, 8.616, 6.628], [0.468, 5.734, 18.574], [2.011, 9.095, 24.868], [5.518, 5.747, 21.182], [5.511, 9.093, 24.864], [3.752, 0.403, 19.162], [0.246, 6.198, 20.467], [9.328, 7.68, 20.149], [3.762, 2.696, 24.43], [1.978, 0.13, 21.249], [2.297, 9.567, 19.648], [5.383, 8.864, 17.747], [4.053, 3.072, 19.032], [3.764, 4.165, 23.039], [7.264, 4.164, 23.048], [5.477, 4.286, 19.565], [2.02, 6.652, 24.812], [3.254, 6.897, 16.745], [0.261, 4.168, 23.051], [7.261, 2.691, 24.434], [9.891, 7.993, 11.974], [5.498, 0.46, 21.188], [9.011, 6.651, 24.819], [3.542, 6.651, 20.746], [0.284, 1.645, 20.82], [4.093, 5.871, 19.01], [8.965, 5.394, 21.162], [2.009, 5.446, 21.234], [2.015, 3.844, 24.86], [7.265, 1.439, 22.848], [1.391, 7.107, 17.369], [3.77, 6.694, 22.853], [0.254, 1.442, 22.853], [0.374, 7.101, 15.838], [5.514, 5.283, 23.336], [0.259, 9.414, 23.054], [7.264, 6.692, 22.857], [6.072, 6.697, 15.814], [3.76, 9.414, 23.047], [9.009, 3.843, 24.868], [5.076, 6.976, 17.512], [3.759, 1.921, 20.665], [3.763, 7.945, 24.44], [8.716, 9.516, 19.626], [0.261, 7.947, 24.447], [9.011, 5.284, 23.343], [1.718, 7.658, 19.985], [5.513, 1.4, 24.8], [7.262, 7.944, 24.444], [3.76, 1.439, 22.848], [9.061, 0.162, 21.203], [7.264, 9.411, 23.049], [5.513, 6.65, 24.813], [5.507, 9.78, 19.544], [0.26, 2.696, 24.438], [5.524, 3.014, 21.153], [5.512, 0.027, 23.331], [0.264, 6.694, 22.862], [9.009, 9.095, 24.872], [2.01, 0.031, 23.336], [5.509, 3.842, 24.86], [7.434, 6.62, 20.632], [1.52, 9.193, 17.687], [6.685, 6.018, 18.829], [7.226, 0.415, 19.175], [2.01, 1.404, 24.804], [9.01, 0.031, 23.337], [7.286, 1.915, 20.642], [2.014, 5.284, 23.338], [9.16, 2.66, 20.485], [9.008, 1.401, 24.811], [6.969, 8.536, 20.225], [4.042, 8.544, 20.274], [9.058, 3.731, 17.262], [7.544, 0.939, 12.682], [6.95, 3.113, 19.018], [1.912, 2.686, 20.709], [9.481, 5.744, 13.692], [5.321, 1.534, 16.716], [6.968, 6.99, 13.262], [1.915, 3.06, 15.255], [2.758, 4.717, 11.771], [2.197, 8.957, 13.598], [1.654, 6.658, 11.935], [8.78, 8.983, 14.879], [0.405, 0.275, 19.211]]}, "structure_after_r2SCAN": {"cell_angstrom": [10.5, 10.5, 30.0], "elements": "O Si O Si O O Si Si O Si O Si O O O O Si O O O O Si Si O O O Si O O O O O Si O O O O Si O O O O Si O O Si Si Si O O O Si O O Si O O O O O O Si Si O O O O O Si Si Si Si O O O O O Hf O Hf O Hf O O O O Hf O O O Hf O O O Hf Hf O O O O O Hf O O O Hf O O O O O Hf Hf Hf Hf Hf Hf O O Hf O O O O Hf Hf O Hf O O Hf O Hf O O O O Hf Hf Hf O O O O Cs Pb O O Cs Cs O Cs Pb Cs O Cs O", "tags": "1100011110000011101010000110011010101000100101000000110010011111111111001212111211112212122112111112212212221221121221222122121222221111221212111111111111111", "positions_angstrom": [[9.466, 10.061, 17.778], [7.601, 3.744, 10.635], [5.775, 4.204, 5.389], [0.482, 7.724, 6.032], [7.397, 4.171, 7.399], [2.205, 0.629, 9.531], [5.798, 3.513, 13.407], [5.377, 10.11, 10.844], [6.391, 4.764, 14.361], [7.151, 4.893, 5.952], [1.87, 5.605, 8.268], [2.647, 4.184, 8.278], [4.549, 8.046, 6.29], [10.038, 4.964, 7.264], [7.113, 2.655, 9.512], [7.337, 5.156, 9.925], [6.552, 6.496, 9.58], [0.224, 9.252, 5.488], [7.708, 7.62, 9.45], [6.677, 8.81, 7.403], [6.679, 3.594, 11.972], [1.114, 0.074, 5.941], [10.056, 5.0, 5.633], [2.691, 8.866, 8.194], [0.391, 0.531, 7.309], [0.825, 4.113, 12.664], [1.212, 1.844, 9.878], [0.072, 7.45, 7.608], [1.223, 1.496, 5.16], [0.859, 1.927, 11.45], [9.152, 3.554, 11.064], [8.544, 4.627, 5.128], [2.511, 9.532, 9.637], [0.797, 4.043, 5.152], [4.232, 3.718, 13.357], [3.434, 2.932, 5.444], [6.619, 9.972, 9.739], [5.918, 7.465, 6.922], [4.088, 4.281, 7.543], [10.306, 6.548, 5.15], [4.782, 6.85, 13.444], [8.363, 1.619, 7.494], [0.286, 5.98, 8.289], [9.467, 2.245, 13.321], [2.669, 10.062, 5.994], [6.069, 6.338, 14.389], [9.507, 0.617, 8.116], [7.537, 9.067, 8.749], [5.611, 6.534, 8.214], [2.092, 7.518, 5.981], [8.942, 9.605, 8.221], [4.738, 3.371, 6.346], [6.312, 2.151, 14.1], [10.176, 1.489, 9.346], [7.131, 2.637, 7.884], [1.788, 3.089, 7.406], [10.494, 6.301, 9.853], [5.706, 2.26, 7.117], [6.842, 6.506, 5.984], [5.795, 9.094, 12.121], [3.971, 9.448, 10.364], [10.285, 2.978, 12.172], [5.837, 7.511, 12.322], [5.634, 6.782, 10.901], [2.159, 3.289, 9.656], [1.298, 8.765, 10.343], [5.368, 1.057, 11.444], [0.487, 1.549, 16.626], [0.35, 10.909, 17.666], [0.583, 7.399, 11.036], [1.808, 2.898, 5.768], [3.081, 8.616, 6.628], [0.63, 6.43, 18.722], [2.149, 9.797, 24.964], [5.66, 6.43, 21.292], [5.649, 9.795, 24.959], [3.898, 1.061, 19.219], [0.394, 6.909, 20.603], [9.462, 8.376, 20.279], [3.9, 3.397, 24.526], [2.115, 0.784, 21.33], [2.434, 10.235, 19.722], [5.643, 9.431, 17.814], [4.232, 3.736, 19.138], [3.902, 4.867, 23.135], [7.401, 4.866, 23.144], [5.648, 4.948, 19.693], [2.158, 7.354, 24.908], [3.44, 7.623, 16.838], [0.399, 4.87, 23.147], [7.398, 3.393, 24.53], [10.0, 7.884, 12.076], [5.636, 1.116, 21.257], [9.148, 7.353, 24.915], [3.694, 7.335, 20.828], [0.424, 2.278, 20.913], [4.243, 6.532, 19.1], [9.109, 6.088, 21.273], [2.161, 6.136, 21.34], [2.153, 4.545, 24.955], [7.403, 2.14, 22.944], [1.572, 7.723, 17.46], [3.907, 7.395, 22.949], [0.392, 2.144, 22.949], [0.608, 7.626, 15.904], [5.652, 5.984, 23.432], [0.397, 10.115, 23.15], [7.402, 7.393, 22.953], [6.134, 6.887, 15.886], [3.898, 10.115, 23.143], [9.147, 4.544, 24.963], [5.273, 7.549, 17.579], [3.909, 2.57, 20.735], [3.9, 8.646, 24.536], [8.848, 10.192, 19.707], [0.399, 8.648, 24.543], [9.149, 5.985, 23.439], [1.866, 8.357, 20.151], [5.65, 2.101, 24.896], [7.399, 8.645, 24.54], [3.898, 2.14, 22.944], [9.176, 0.84, 21.301], [7.401, 10.112, 23.145], [5.651, 7.351, 24.909], [5.653, 10.436, 19.573], [0.398, 3.397, 24.534], [5.673, 3.682, 21.272], [5.65, 0.729, 23.426], [0.401, 7.396, 22.958], [9.147, 9.796, 24.968], [2.148, 0.732, 23.432], [5.647, 4.543, 24.956], [7.58, 7.323, 20.734], [1.624, 9.808, 17.778], [6.834, 6.697, 18.95], [7.366, 1.093, 19.241], [2.147, 2.105, 24.9], [9.148, 0.732, 23.433], [7.432, 2.565, 20.739], [2.152, 5.986, 23.433], [9.319, 3.319, 20.598], [9.145, 2.102, 24.906], [7.107, 9.228, 20.339], [4.187, 9.218, 20.324], [9.585, 4.16, 17.597], [7.451, 1.108, 12.547], [7.13, 3.795, 19.139], [2.046, 3.317, 20.759], [9.66, 5.81, 14.01], [5.618, 2.341, 16.828], [7.107, 7.11, 13.316], [2.194, 2.012, 14.369], [2.802, 4.745, 11.695], [2.443, 8.64, 13.697], [1.859, 6.718, 11.771], [9.171, 9.382, 14.642], [0.476, 0.876, 19.302]]}, "run_times": ["melt and quench of 2 cells with the learned potential PET-MAD, 64 runs (157 atoms): 2,016 to 4,639 s each on 4 vCPUs (AMD EPYC, Intel Xeon).", "r²SCAN relaxation, 127 runs (157 atoms): 111 to 1,214 s each on 16 vCPUs (AMD EPYC, Intel Xeon).", "HSE06 single point, 4 runs (157 atoms): 427 to 659 s each on 16 vCPUs (AMD EPYC)."]}